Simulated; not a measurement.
{"formula": "Y6Al2SiS14", "space_group": "P3", "property": "lattice thermal conductivity", "of": {"temperature_K": 300}, "method": {"name": "the phonons' Boltzmann equation with three-phonon, four-phonon and isotope scattering, and wave-like tunnelling between branches, on forces from r²SCAN", "program": "The DFT code, phono3py 4.13 and FourPhonon 1.3, with our own scripts for the force constants", "known_error": "In our test of r²SCAN near 300 K on 44 crystals that are bonded in three dimensions, it lay typically 13% above single crystals' measured values and 50% above polycrystals', and one in ten was off by a factor of 2."}, "notes": ["The crystal is taken as perfectly ordered, and any mixing of its elements on one kind of site, as in a solid solution, would usually lower the conductivity, and greatly if their masses differ widely.", "The conductivity is a mean over directions, for the perfect lattice as it is at 0 K, whether or not that survives to this temperature.", "The force constants were fitted to the forces in 92 randomly displaced supercells, with Born charges found by perturbation theory with r²SCAN.", "The strongest bonds set the cubic forces' share, which says little of a loosely held atom.", "The carriers' medians are weighted by the heat that each mode carries, and that of the free path needn't be the product of the other two. These medians follow whichever modes still carry the heat, so more scattering can raise them.", "Branches are counted from the lowest at each wavevector.", "The phonons' mesh has 225 wavevectors, and a listed mode's share of the heat is that of all its equivalent wavevectors together. The modes nearest Γ also stand for the longer waves that the mesh misses, so their shares, and those of the lowest frequencies, depend on the mesh.", "Tunnelling between branches is in the conductivity, and is left out of the shares of the heat and of the medians.", "An element's sites are numbered in the order in which the structure lists them.", "Wavevectors q are in the reciprocal axes of the conventional cell.", "The remaining notes are on the crystal's structure and ground state.", "The gap in r²SCAN is typically 20 to 30% too narrow, by our tests."], "structure": {"cell": {"a": 9.699, "c": 5.924}, "sites": [["Y", "3d", 0.1132, 0.2986, 0], ["Y", "3d", 0.4729, 0.4383, 0.513], ["Al", "1a", 0, 0, 0.5845], ["Al", "1b", "1/3", "2/3", 0.6898], ["Si", "1c", "2/3", "1/3", 0.0895], ["S", "1a", 0, 0, 0.2114], ["S", "1c", "2/3", "1/3", 0.7319], ["S", "3d", 0.0981, 0.5684, 0.9243], ["S", "3d", 0.1862, 0.4243, 0.4586], ["S", "3d", 0.2417, 0.146, 0.7403], ["S", "3d", 0.4373, 0.1893, 0.2344]], "relaxed_in": "r²SCAN", "starting_structure": "a calculated one from the Materials Project"}, "values": {"conductivity_W_per_m_K": 1.8, "conductivity_by_axis_W_per_m_K": {"a": 1.7, "b": 1.7, "c": 1.9}, "isotopically_pure_conductivity_W_per_m_K": 1.8, "conductivity_in_100_nm_grains_W_per_m_K": 1.3, "conductivity_by_axis_within_one_100_nm_grain_W_per_m_K": {"a": 1.2, "b": 1.2, "c": 1.4}, "frequency_below_which_heat_is_carried_in_100_nm_grains_cm-1": {"50%": 47, "90%": 111}, "percent_of_heat_by_the_lowest_three_branches_in_100_nm_grains": 75, "lattice_thermal_diffusivity_mm2_per_s": 1.0, "isochoric_heat_capacity_MJ_per_m3_K": 1.75, "heat_carriers": {"median_free_path_nm": 38, "median_speed_km_per_s": 3.0, "median_lifetime_ps": 12, "percent_of_heat_capacity_that_carries_half_the_heat": 0.39}, "frequency_below_which_heat_is_carried_cm-1": {"50%": 43, "90%": 90}, "percent_of_heat_by_frequency_cm-1": {"0 to 40": 42, "40 to 60": 39, "60 to 80": 6, "80 to 100": 5, "100 to 120": 2, "120 to 140": 1, "over 140": 5}, "percent_of_heat_by_branch": {"1": 28, "2": 29, "3": 26, "4": 3, "5": 2, "6": 2, "7 to 69": 11}, "modes_that_carry_the_most_heat": [{"branch": 3, "at": "q = (1/5, 0, 0)", "equivalent_wavevectors": 6, "frequency_cm-1": 45, "speed_km_per_s": 5.1, "lifetime_ps": 13, "percent_of_heat": 9.9}, {"branch": 2, "at": "q = (1/5, 0, 0)", "equivalent_wavevectors": 6, "frequency_cm-1": 27, "speed_km_per_s": 3.3, "lifetime_ps": 23, "percent_of_heat": 7.4}, {"branch": 3, "at": "q = (0, 0, 1/9)", "equivalent_wavevectors": 2, "frequency_cm-1": 31, "speed_km_per_s": 4.8, "lifetime_ps": 33, "percent_of_heat": 5.9}, {"branch": 1, "at": "q = (1/5, 0, 0)", "equivalent_wavevectors": 6, "frequency_cm-1": 25, "speed_km_per_s": 3.1, "lifetime_ps": 21, "percent_of_heat": 5.9}, {"branch": 3, "at": "q = (1/5, 0, 1/9)", "equivalent_wavevectors": 6, "frequency_cm-1": 58, "speed_km_per_s": 5.1, "lifetime_ps": 7.8, "percent_of_heat": 4.8}, {"branch": 2, "at": "q = (0, 1/5, 1/9)", "equivalent_wavevectors": 6, "frequency_cm-1": 35, "speed_km_per_s": 3.3, "lifetime_ps": 18, "percent_of_heat": 4.7}, {"branch": 1, "at": "q = (0, 1/5, 1/9)", "equivalent_wavevectors": 6, "frequency_cm-1": 26, "speed_km_per_s": 2.6, "lifetime_ps": 23, "percent_of_heat": 3.8}, {"branch": 3, "at": "q = (0, 1/5, 1/9)", "equivalent_wavevectors": 6, "frequency_cm-1": 55, "speed_km_per_s": 4.9, "lifetime_ps": 6.1, "percent_of_heat": 3.4}], "heat_capacity_weighted_anharmonic_linewidth_percent_of_frequency": 2.3, "cubic_forces_at_classical_thermal_displacements_percent_of_harmonic": 16, "four_phonon_percent_of_heat_carrying_phonons_scattering": 6, "tunnelling_percent_of_conductivity": 15}, "ground_state": {"method": "r²SCAN", "program": "dft", "energy_above_hull_meV_per_atom": 5, "magnetic_order": "none"}, "notes_on_the_results": {"notes": ["The conductivity would be 6% higher without four-phonon scattering, and unchanged in the relaxation-time approximation.", "Our own correction for the longest sound waves, which phono3py's mesh samples poorly, gives 19% of the conductivity.", "The grains' walls are taken to scatter every phonon. The conductivity in grains includes 0.26 W/(m K) of tunnelling, which was calculated again with the walls' scattering added to the modes' widths. The values by axis within one grain include tunnelling.", "Tunnelling isn't calculated again for the mean values without four-phonon scattering and with one isotope of each element, but is held at 0.26 W/(m K).", "By the fitted force constants, the lowest optical mode at Γ is 63 cm⁻¹, moving the atoms mostly perpendicular to c, with 77% of its kinetic energy on Y (39% on Y1 and 38% on Y2) and 22% on S; and the lowest mode of the waves that double the cell, at M, is 54 cm⁻¹, moving the atoms mostly perpendicular to c, with 62% of its kinetic energy on Y (38% on Y1 and 24% on Y2) and 33% on S (10% on S5). A mode can be low because its atoms are heavy, so these shares needn't show which atom is held most loosely.", "A separate calculation of its harmonic spectrum, by frozen waves, found no imaginary mode at its own wavevectors."]}, "run_times": {"this_property": ["Drawing of randomly displaced supercells: 3 s on 4 vCPUs (AMD EPYC).", "r²SCAN single point, 96 runs: from 9 s (69 atoms, 3 k-points) to 50 s (115 atoms, 9 k-points) on 16 vCPUs (AMD EPYC), summing to 33 min.", "r²SCAN DFPT permittivity and Born charges with their ground state (23 atoms, 24 k-points, further k-points of its own for the field's response): 22 s on 16 vCPUs (AMD EPYC).", "phono3py and FourPhonon, phonon Boltzmann transport with three-phonon scattering and randomly sampled four-phonon processes, after a fit of force constants to given forces (23 atoms, 225 three-phonon q-points): 14 min on 16 vCPUs (AMD EPYC).", "Together these used 13 vCPU-hours."]}}